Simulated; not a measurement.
{"formula": "Mo2Ni3Pt4", "space_group": "C2/m", "property": "optical response and colour of a metal", "method": {"name": "r²SCAN", "program": "dft", "known_error": "In our tests on 21 metals, its reflectance near 633 nm missed the measured one by 4 percentage points in the median, but by 19 to 28 in copper, TiN and AuAl₂, and in an earlier test by 38 in VN."}, "notes": ["The spectrum is that of independent particles, without local fields or spin–orbit coupling. The free electrons' damping isn't calculated, but taken as 0.1 eV. The transitions between bands are smeared by 0.1 eV, and their lifetimes, which would smooth peaks and dips, are left out.", "A reflectance is a flat surface's at normal incidence, and the colour is that of its mirror reflection in daylight. They and ε are means over polarisations. The film is free-standing and has that mean ε, and the sunlight is AM1.5G. The sphere is far smaller than the wavelength, and a value for a range is a mean over photon energy.", "The lowest plasmon is taken as the first energy at which ε₁ rises through zero with an ε₂ under 2, or under 5 if that zero is sharp."], "values": {"unscreened_plasma_energy_of_free_electrons_eV": 3.5, "least_unscreened_plasma_energy_over_polarisations_eV": 2.68, "polarisation_of_plasmon_and_onset": "in the direction in which the crystal conducts best", "lowest_plasmon_eV": null, "interband_onset_eV": null, "reflectance_percent": {"450 nm": 70, "550 nm": 68, "633 nm": 65, "650 nm": 65}, "permittivity_at_633_nm": {"ε1": 7.9, "ε2": 47}, "interband_ε2": {"0.5 eV": 61, "0.75 eV": 67, "1 eV": 60, "1.25 eV": 55, "1.5 eV": 49, "2 eV": 48, "3 eV": 24, "5 eV": 7.8}, "colour_CIELAB": {"L*": 86, "a*": -2, "b*": -2, "C*": 2}, "sunlight_absorbed_by_an_opaque_piece_percent": 33, "daylight_through_a_10_nm_film_percent": 7, "width_of_hyperbolic_range_eV": 0.0, "absorption_of_a_small_sphere_in_water_um2_per_um3": {"400 to 700 nm": 6.8, "700 to 1350 nm": 2.5}, "mean_interband_ε2_from_800_to_2500_nm": 59}, "structure": {"cell": {"a": 8.618, "b": 3.786, "c": 7.99, "beta": 109.41}, "sites": [["Mo", "4i", 0.3258, 0, 0.765], ["Ni", "2a", 0, 0, 0], ["Ni", "4i", 0.3272, 0, 0.445], ["Pt", "4i", 0.0103, 0, 0.3358], ["Pt", "4i", 0.3361, 0, 0.1102]], "relaxed_in": "r²SCAN", "starting_structure": "a calculated one from the Alexandria database"}, "ground_state": {"method": "r²SCAN", "program": "dft", "energy_above_hull_meV_per_atom": 14, "magnetic_order": "none"}, "notes_on_the_results": {"notes": ["The free electrons' plasma energy is 3.50 eV (3.9 along b, 3.8 at 7° from c and 2.7 nearly perpendicular to the bc plane). The plasmon is given for light polarised in the direction in which the crystal conducts best. That polarisation's ε₁ first rises through zero at 0.50 eV, but with an ε₂ of 66 that is too damped to count as a plasmon. That polarisation has no plasmon up to 24 eV.", "For light polarised in the direction in which the crystal conducts best, the ε₂ of the transitions between bands is already over 1 at 0.3 eV, the lowest energy that is looked at, so no onset is given.", "At 633 nm, by axis, ε is −1.2 + 48i at 43° from c, −0.28 + 45i along b and 25 + 47i at 23° from a. Depending on the polarisation, the reflectance runs from 63 to 67%, a contrast of 4 points.", "The absorption of a small sphere of it in water has no strong, clear peak between 0.5 and 5 eV, but rises to 66 μm² per μm³ by 5 eV. The sphere's plasmon needs ε₁ near −3.5 and a small ε₂.", "From 1.92 eV to 2.32 eV, ε₁ is negative for one polarisation and positive for another, and that is the widest of several such stretches. But to count as hyperbolic it has to be larger in size than ε₂ in both, and no such range is 0.05 eV wide. Within that stretch it comes nearest at 2.20 eV, where ε is −7.7 + 45i at 38° from c and 10 + 57i at 19° from a."]}, "run_times": {"this_property": ["r²SCAN single point with independent-particle optics (9 atoms, 540 k-points, 162 bands, k·p interpolation between the k-points): 4.3 min on 4 vCPUs (AMD EPYC)."]}}